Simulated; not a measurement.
{"formula": "La2Y2Pt3", "space_group": "I2_13", "property": "Bader charges", "method": {"name": "r²SCAN, with Bader's analysis of the density", "program": "our DFT code", "known_error": "In our tests on over 100 crystals, our DFT code's and VASP's mean charges of an element differed by 0.01 e in the median, and by about 0.3 e at most, in perchlorates, where our DFT code's match a calculation with all the electrons."}, "notes": ["A Bader charge is not an oxidation state: in a salt it's usually smaller, and in an alloy it also counts how the atoms share the space.", "Our own script averages the atoms' charges, and gives any maximum of the density on a bond between two like atoms of a non-metal or metalloid to those atoms.", "Electrons between the atoms, as in an electride, count as an atom's unless the density has a maximum there.", "The values leave out spin–orbit coupling."], "values": {"mean_charges_e": {"La": 1.39, "Y": 1.7, "Pt": -2.06}, "mean_basin_volumes_Å3": {"La": 22.3, "Y": 16.4, "Pt": 33.7}}, "structure": {"cell": {"a": 8.935}, "sites": [["La", "8a", 0.0599, 0.0599, 0.0599], ["Y", "8a", 0.3104, 0.3104, 0.3104], ["Pt", "12b", 0.3913, 0, 0.25]], "relaxed_in": "r²SCAN", "starting_structure": "a calculated one from the Alexandria database"}, "ground_state": {"method": "r²SCAN", "program": "our DFT code", "energy_above_hull_meV_per_atom": 43, "magnetic_order": "none"}, "run_times": {"this_property": ["Our DFT code, r²SCAN single point with Bader charges (14 atoms, 256 k-points): 76 s on 4 vCPUs (Intel Xeon)."]}}